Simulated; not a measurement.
{"formula": "YbClF", "space_group": "P4/nmm", "property": "infrared spectrum", "method": {"name": "r²SCAN, from the harmonic vibrations at Γ and the Born charges", "program": "dft", "known_error": "In our tests of r²SCAN on 200 measured infrared and Raman lines of 41 crystals, half of the frequencies were within 1.6% and nine in ten within 7%, soft ones worst, but no intensity was compared with a measurement."}, "notes": ["By symmetry, the optical modes are 2A1g + B1g + 3Eg, seen in Raman spectra alone; and 2A2u + 2Eu, seen in infrared spectra alone.", "Only a few kinds of bond are examined in naming a mode's motion, so it may also stretch others.", "The lines are at their harmonic, transverse frequencies. Stability away from Γ wasn't calculated. Intensities are areas, averaged over directions and for a mole of the formula as it's written. A relative one has the largest as 100, and is null where symmetry forbids the line. Brackets give the direction of the field that is absorbed. Only the main shares of the kinetic energy are given.", "The values leave out spin–orbit coupling.", "The remaining notes are on the crystal's structure and ground state.", "r²SCAN binds trivalent Yb too weakly, by about 0.6 eV for each Yb atom beyond its usual error, and divalent YbCl₂ by 0.4, in our tests against measurement.", "r²SCAN puts ytterbium's filled 4f states too high, so the real gap may be much wider than r²SCAN's.", "With spin–orbit coupling a gap in r²SCAN is usually too narrow, so it needn't be nearer the real one than the gap without."], "values": {"infrared_active_lines": 4, "strongest_line_cm-1": 226, "its_intensity_km_per_mol": 185, "total_intensity_km_per_mol": 513, "highest_polar_longitudinal_frequency_cm-1": 381, "lines": [{"frequency_cm-1": 78, "symmetry": "Eg", "relative_intensity": null, "raman_active": true, "kinetic_energy": "Yb 97%"}, {"frequency_cm-1": 122, "symmetry": "A1g", "relative_intensity": null, "raman_active": true, "kinetic_energy": "Yb 98%"}, {"frequency_cm-1": 135, "symmetry": "Eu (⊥ c)", "relative_intensity": 73, "raman_active": false, "kinetic_energy": "Cl 83%, Yb 17%"}, {"frequency_cm-1": 136, "symmetry": "A2u (∥ c)", "relative_intensity": 53, "raman_active": false, "kinetic_energy": "Cl 73%, Yb 22%"}, {"frequency_cm-1": 188, "symmetry": "Eg", "relative_intensity": null, "raman_active": true, "kinetic_energy": "Cl 97%"}, {"frequency_cm-1": 212, "symmetry": "A1g", "relative_intensity": null, "raman_active": true, "kinetic_energy": "Cl 98%"}, {"frequency_cm-1": 226, "symmetry": "Eu (⊥ c)", "relative_intensity": 100, "raman_active": false, "kinetic_energy": "F 92%", "motion": "stretches Yb–F"}, {"frequency_cm-1": 262, "symmetry": "B1g", "relative_intensity": null, "raman_active": true, "kinetic_energy": "F 100%", "motion": "stretches Yb–F"}, {"frequency_cm-1": 330, "symmetry": "Eg", "relative_intensity": null, "raman_active": true, "kinetic_energy": "F 99%", "motion": "stretches Yb–F"}, {"frequency_cm-1": 334, "symmetry": "A2u (∥ c)", "relative_intensity": 50, "raman_active": false, "kinetic_energy": "F 86%", "motion": "stretches Yb–F"}]}, "structure": {"origin_choice": 2, "cell": {"a": 3.883, "c": 6.83}, "sites": [["Yb", "2c", 0.25, 0.25, 0.2045], ["Cl", "2c", 0.25, 0.25, 0.6445], ["F", "2a", 0.75, 0.25, 0]], "relaxed_in": "r²SCAN", "starting_structure": "a calculated one from the Materials Project"}, "ground_state": {"method": "r²SCAN", "program": "dft", "energy_above_hull_meV_per_atom": 0, "magnetic_order": "none"}, "notes_on_the_results": {"notes": ["The Born charges, as means over directions and each element's atoms, are 2.52 for Yb, −1.14 for Cl and −1.38 for F."]}, "run_times": {"this_property": ["r²SCAN DFPT Γ-point phonons, permittivity and Born charges with their ground state (6 atoms, 192 k-points, 384-point k-mesh for the field's response in a reduced basis, 864-point k-mesh for the sum of the electric susceptibility): 99 s on 16 vCPUs (AMD EPYC)."]}}